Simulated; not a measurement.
{"material": "amorphous Ge₅₀Sb₁₂Te₃₈", "family": "selector and phase-change alloys", "design": {"base": "Ge", "second": "Te", "second_percent": 38, "third": "Sb", "third_percent": 12, "fourth": null, "fourth_percent": 0}, "nominal_atomic_percent": {"Ge": 50.0, "Sb": 12.0, "Te": 38.0}, "method": "A learned potential (a NEP) cooled 6 melts of about 100 atoms (starting temperature 1200 K) at 0.7 K/ps, under 0.3 GPa, and another, PET-MAD, annealed them. r²SCAN+rVV10 then relaxed each glass's atoms and volume at 0 K. The melts were cooled under a load, which was chosen to bring six trial glasses near their measured densities. So fast a quench leaves more disorder than a real glass has, and the composition may really crystallise or unmix. The cells were relaxed in r²SCAN+rVV10 at one k-point, without spin, first by VASP and then more tightly by our DFT code, which moved a cell's atoms by up to 0.60 Å. The density, the neighbours, the spectrum and HSE06's levels are our DFT code's, of the cells as it left them. The moduli, the formation energy and any dielectric constant are VASP's, of the cells as VASP had left them. A cell counts as relaxed if no force is over 0.15 eV/Å. A learned potential proposes how the ions follow a strain or a field, and directions in which it slides are pinned. That can leave one cell's modulus a fifth too high. The moduli are Voigt's averages, an upper bound. Neighbours are counted within 0.4 Å of the sum of their covalent radii but not across four-membered rings, and their means are over the atoms. The mean bond length averages each kind of bond's median. The formation energy is from the elements' crystals and molecules, whose runs had their own cutoff and k-meshes, with no correction. The electrons' responses are plain r²SCAN's. The spectrum is our DFT code's, of independent electrons on a 2×2×2 mesh, with the empty bands raised by HSE06's shift. Tauc's line is fitted where α is 100,000 to 400,000 per cm. The index is at 1550 nm, from that spectrum alone. The index leaves out the defects' absorption, below the Tauc gap or under 0.25 eV in r²SCAN. A nearly gapless cell's index can be a fifth from the others'. In plain r²SCAN the mean gap of the cells is 0.40 eV at Γ, but 0.22 eV on the spectrum's mesh, so a gap at Γ can overstate a cell's band gap.", "check_against_measurements": {"summary": "Against measurements on chalcogenide films and glasses, this method's mean error, and its root-mean-square error in a change, were: density 3% low and 4% (32 cases, and 1 with no value); Young's modulus 14% low and 20% (32 cases); index 7% high and 11% (18 cases); dielectric constant κ 4% high and 24% (8 cases, and 2 with no value); Tauc gap 22% low and 29% (27 cases). Over amorphous materials of all sorts, they were 1% high and 2% for 50 bond lengths, and 1% high and 13% for 53 coordination numbers. Between like materials the Tauc gap did no better than predicting no change. There were too few cases to judge dielectric constant κ. No formation energy or thermal conductivity was compared. The check didn't have our DFT code's relaxation, spectra and levels, so the errors with those are untested.", "properties": {"density": {"bar": "met", "least_change_taken_as_resolved": "10%"}, "Young's modulus": {"bar": "missed, with an error in a change of 20%, against a bar of 13% and 44% for predicting no change", "least_change_taken_as_resolved": "22%"}, "refractive index": {"bar": "missed, with an error in a change of 11%, against a bar of 3.5% and 22% for predicting no change", "least_change_taken_as_resolved": "13%"}, "mean bond length": {"bar": "missed, with an error in a change of 2.7% among films, against a bar of 2% and 22% for predicting no change", "least_change_taken_as_resolved": "4%"}, "mean coordination number": {"bar": "missed, with an error in a change of 13% (15% among films), against a bar of 10% and 69% for predicting no change", "least_change_taken_as_resolved": "17%"}}, "failed": {"Tauc gap, between like materials": "an error in a change of 29%, against a bar of 9% and 24% for predicting no change"}}, "density_g_per_cm3": {"mean": 5.533, "standard_error": 0.028, "cells": 6}, "youngs_modulus_gpa": null, "refractive_index": null, "tauc_gap_ev": {"mean": 0.435, "standard_error": 0.033, "cells": 6}, "mean_coordination": {"mean": 3.163, "standard_error": 0.01, "cells": 6}, "mean_bond_length_angstrom": {"mean": 2.645, "standard_error": 0.007, "cells": 6}, "formation_energy_ev_per_atom": {"mean": 0.088, "standard_error": 0.002, "cells": 6}, "reuss_lower_bound_on_youngs_modulus_gpa": null, "neighbours": {"Ge": {"Ge": {"number": 1.873, "median_distance_angstrom": 2.488}, "Sb": {"number": 0.387, "median_distance_angstrom": 2.702}, "Te": {"number": 1.527, "median_distance_angstrom": 2.676}}, "Sb": {"Ge": {"number": 1.611, "median_distance_angstrom": 2.702}, "Sb": {"number": 0.667, "median_distance_angstrom": 2.919}, "Te": {"number": 0.944, "median_distance_angstrom": 2.883}}, "Te": {"Ge": {"number": 2.009, "median_distance_angstrom": 2.676}, "Sb": {"number": 0.298, "median_distance_angstrom": 2.883}}}, "spectrum": {"note": "Near and below the gap it includes the defect states that so fast a quench leaves. There one cell's transition can dominate, and so coarse a mesh can exaggerate it. Points that those lowest transitions dominate are left out.", "photon_energy_ev": [0.9, 1.4, 1.9, 2.4, 2.9, 3.4], "epsilon_2": [9.69, 13.502, 16.269, 17.671, 17.811, 17.592]}, "each_cells_hse06_gap_between_levels_at_gamma_ev": [0.747, 0.627, 0.508, 0.506, 0.632, 0.61], "hse06_shift_of_the_spectrum_ev": 0.247, "each_cells_refractive_index": [4.763, null, null, null, 4.954, 4.797], "notes_on_the_results": {"why_null": "Values of refractive_index and each_cells_refractive_index that aren't known to be sound are left out. Values of youngs_modulus_gpa and reuss_lower_bound_on_youngs_modulus_gpa that aren't known to be sound are left out.", "remarks": ["Cell 2 gave no response to a field. As VASP had left it, its gap in r²SCAN is under 0.25 eV on the spectrum's finer mesh, which is too narrow for a finite field, and its response is left out.", "Cell 3 gave no response to a field. As VASP had left it, its gap in r²SCAN is under 0.25 eV on the spectrum's finer mesh, which is too narrow for a finite field, and its response is left out.", "Cell 4 gave no response to a field. As VASP had left it, its gap in r²SCAN is under 0.25 eV on the spectrum's finer mesh, which is too narrow for a finite field, and its response is left out.", "HSE06's highest filled and lowest empty levels at Γ may be a defect's.", "HSE06's shift is how much further apart it puts the six levels on each side of the gap, on average, than r²SCAN does.", "Tauc's line is fitted to the cells' mean r²SCAN spectrum of independent electrons, raised by HSE06's shift, where α is 100,000 to 400,000 cm⁻¹.", "The cells that have a spectrum have a mean density of 5.533 g/cm³."]}, "run_times": ["melt and quench on a learned NEP in LAMMPS, and an anneal on PET-MAD-S 1.6, 6 runs (100 atoms): 1,032 to 1,328 s each on 4 vCPUs (AMD EPYC).", "r²SCAN+rVV10 relaxation in our DFT code, 6 runs (100 atoms): 93 to 211 s each on 8 vCPUs (Intel Xeon).", "r²SCAN optical spectrum and HSE06 levels in our DFT code, 6 runs (100 atoms): 128 to 213 s each on 16 vCPUs (AMD EPYC, Intel Xeon)."]}